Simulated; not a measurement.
{"formula": "RbV4Cl11", "space_group": "Pmma", "property": "Bader charges", "method": {"name": "r²SCAN+U+rVV10 (U = 1 eV on V), with Bader's analysis of the density", "program": "our DFT code", "known_error": "In our tests on over 100 crystals, our DFT code's and VASP's mean charges of an element differed by 0.01 e in the median, and by about 0.3 e at most, in perchlorates, where our DFT code's match a calculation with all the electrons."}, "notes": ["A Bader charge is not an oxidation state: in a salt it's usually smaller, and in an alloy it also counts how the atoms share the space.", "Our own script averages the atoms' charges, and gives any maximum of the density on a bond between two like atoms of a non-metal or metalloid to those atoms.", "Electrons between the atoms, as in an electride, count as an atom's unless the density has a maximum there.", "The remaining notes are on the crystal's structure and ground state.", "r²SCAN+U+rVV10 can choose the wrong magnetic order, or give one to a crystal that really has none."], "caution": "The crystal's structure or ground state is in some doubt; see the notes after the results.", "values": {"mean_charges_e": {"Rb": 0.9, "V": 1.62, "Cl": -0.67}, "mean_basin_volumes_Å3": {"Rb": 28.8, "V": 10.0, "Cl": 27.8}}, "structure": {"cell": {"a": 17.302, "b": 7.13, "c": 6.077}, "sites": [["Rb", "2e", 0.25, 0, 0.4974], ["V", "4g", 0, 0.2416, 0], ["V", "4j", 0.1669, 0.5, 0.1644], ["Cl", "2f", 0.25, 0.5, 0.4819], ["Cl", "4i", 0.0755, 0, 0.8302], ["Cl", "4j", 0.08, 0.5, 0.8417], ["Cl", "4k", 0.25, 0.2625, 1.0055], ["Cl", "8l", 0.0853, 0.2586, 0.3147]], "relaxed_in": "r²SCAN+U+rVV10 (U = 1 eV on V)", "starting_structure": "a guess, made by putting other elements into another crystal's structure, and relaxing or resizing it with learned potentials"}, "ground_state": {"method": "r²SCAN+U+rVV10", "program": "our DFT code", "energy_above_hull_meV_per_atom": 0, "magnetic_order": "ferromagnetic", "kind_of_order_is_decided_in_this_method": false}, "notes_on_the_results": {"notes": ["The remaining notes are on the crystal's structure and ground state.", "The magnetic order is undecided, since the lowest states are too close to rank with confidence.", "The crystal comes out as a metal with its U, which suits insulators: a U favours moments, and an order of charges or orbitals that would open a gap can be missed."]}, "run_times": {"this_property": ["Our DFT code, r²SCAN+U+rVV10 single point with Bader charges (32 atoms, 144 k-points, spin-polarised): 74 s on 16 vCPUs (AMD EPYC)."]}}